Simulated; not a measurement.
{"formula": "(H3O)CdCl3", "space_group": "Pnma", "property": "surface energy and band edges", "of": {"face": "(1 0 1)", "termination": "half a plane of Cl, with Cl at 0.91 Å beneath it as cut"}, "method": {"name": "r²SCAN+rVV10 on a slab", "program": "dft"}, "notes": ["The cut leaves half of one plane on each side, and a face that ends in a whole plane can have very different values.", "The cut breaks only long contacts, 5.7 H–Cl (1.93 Å) per nm², for the two new faces together.", "The slab is bare and stoichiometric. A learned potential (PET-OMat) chose its cut and starting positions, from which r²SCAN+rVV10 relaxed it.", "The remaining notes are on the crystal's structure and ground state.", "The gap in r²SCAN+rVV10 is typically 20 to 30% too narrow, by our tests."], "caution": "Some of these results are doubtful; see the notes after them.", "structure": {"cell": {"a": 8.803, "b": 4.044, "c": 14.829}, "sites": [["Cd", "4c", 0.2025, 0.25, 0.026], ["O", "4c", 0.4505, 0.25, 0.799], ["H", "4c", 0.4374, 0.25, 0.7321], ["H", "8d", 0.0197, 0.0546, 0.6883], ["Cl", "4c", -0.0153, 0.25, 0.9031], ["Cl", "4c", 0.1566, 0.25, 0.4635], ["Cl", "4c", 0.3108, 0.25, 0.1891]], "relaxed_in": "r²SCAN+rVV10", "starting_structure": "a calculated one from the Materials Project", "slab": {"atoms": 64, "thickness_A": 15.1, "surface_cell": {"a": 4.04, "b": 17.25, "gamma": 90.0}}}, "values": {"surface_energy_J_per_m2": null, "ionisation_energy_eV": null, "electron_affinity_eV": null}, "ground_state": {"method": "r²SCAN+rVV10", "program": "dft", "energy_above_hull_meV_per_atom": 26, "magnetic_order": "none"}, "notes_on_the_results": {"notes": ["More than 3.5 Å below the face, neighbouring atoms move 0.9 Å against each other as the slab relaxes, so it may no longer be a piece of this crystal. So its figures are unreliable, and none is given as a value.", "The remaining notes are on the crystal's structure and ground state.", "The crystal's relaxation moved far from the starting structure."], "on_the_method": {"known_error": "None applies, since it gives no value."}}, "run_times": {"this_property": ["The learned potential PET-OMat, first guess at the structure, which DFT may not use (32 atoms): 12 s on 4 vCPUs (AMD EPYC).", "The learned potential PET-OMat, screening and relaxations of candidate slabs, 3 runs (at most 128 atoms): from 3.8 min (1 face) to 24 min (13 faces) on 16 vCPUs (AMD EPYC), summing to 32 min.", "r²SCAN+rVV10 relaxation in a fixed cell, 8 runs (cell with vacuum): from 22 s (32 atoms, 8 k-points, 7 steps) to 2.2 min (96 atoms, 4 k-points, 17 steps) on 16 vCPUs (AMD EPYC), summing to 6.6 min.", "r²SCAN+rVV10 single point, 12 runs: from 8 s (32 atoms, 40 k-points) to 49 s (96 atoms, 6 k-points, cell with vacuum) on 16 vCPUs (AMD EPYC), summing to 4.3 min.", "r²SCAN+rVV10 single point, 3 runs (32 atoms): from 16 s (30 k-points) to 19 s (6 k-points, cell with vacuum) on 4 vCPUs (AMD EPYC), summing to 53 s.", "r²SCAN+rVV10 single point with band energies, 3 runs (cell with vacuum): from 57 s (64 atoms, 15 k-points, bands at 26 k-points) to 75 s (96 atoms, 10 k-points, bands at 21 k-points) on 16 vCPUs (AMD EPYC), summing to 3.2 min.", "r²SCAN+rVV10 single point with band energies, 2 runs (32 atoms, bands at 1 k-point): 14 s (18 k-points) and 14 s (20 k-points) on 4 vCPUs (AMD EPYC).", "HSE06 single point with band energies (32 atoms, 18 k-points, bands at 1 k-point): 23 s on 16 vCPUs (AMD EPYC).", "HSE06 single point, 3 runs (cell with vacuum): from 32 s (32 atoms, 6 k-points) to 48 s (64 atoms, 3 k-points) on 16 vCPUs (AMD EPYC), summing to 1.9 min.", "Together these used 13 vCPU-hours.", "These runs were for 5 cuts of its faces together."]}}